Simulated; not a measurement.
{"material": "amorphous Al₆₂Si₂₈Zr₁₀ oxide", "family": "amorphous high-κ oxides", "design": {"base": "Al", "second": "Si", "second_percent": 28, "third": "Zr", "third_percent": 10, "fourth": null, "fourth_percent": 0, "nitrogen": 0}, "nominal_atomic_percent": {"Al": 23.05, "O": 62.83, "Si": 10.41, "Zr": 3.72}, "method": "The learned potential PET-MAD-S 1.6 cooled 6 melts of about 100 atoms (starting temperature 3400 to 4200 K) at 75 to 93 K/ps, with its pressure corrected to DFT's, to 45% of their starting temperature, and then to 300 K in a few ps. r²SCAN+rVV10 then relaxed each glass's atoms and volume at 0 K. Springs kept the hot anions from pairing. So fast a quench leaves more disorder than a real glass has, and the composition may really crystallise or unmix. VASP then calculated the cells in r²SCAN+rVV10 at one k-point, without spin. A cell counts as relaxed if no force is over 0.15 eV/Å. A learned potential proposes how the ions follow a strain or a field, and directions in which it slides are pinned. That can leave one cell's modulus a fifth too high. The moduli are Voigt's averages, an upper bound. Neighbours are counted within 1.32 times the cation's usual distance to its three nearest anions, and their means are over the cations. The mean bond length averages each kind of bond's median. The formation energy is from the elements' crystals and molecules, whose runs had their own cutoff and k-meshes, with no correction. The electrons' responses are plain r²SCAN's. The spectrum is of independent electrons on a finer mesh, with the empty bands raised by HSE06's shift. Tauc's line is fitted where α is 30,000 to 200,000 per cm, and no gap is given where it ends well below the cells' lowest transitions. The index is at 633 nm, from ε∞ in a finite field, with that spectrum's dispersion.", "check_against_measurements": {"summary": "Against measurements on dense films and bulk glasses of oxides and oxynitrides, this method's mean error, and its root-mean-square error in a change, were: density 1% low and 5% (45 cases); Young's modulus 18% low and 21% (29 cases); index 1% high and 3% (34 cases); dielectric constant κ 3% low and 37% (76 cases); Tauc gap 13% low and 23% (31 cases, and 1 with no value). Over amorphous materials of all sorts, they were 1% high and 2% for 50 bond lengths, and 1% high and 13% for 53 coordination numbers. No formation energy or thermal conductivity was compared.", "properties": {"density": {"bar": "met", "least_change_taken_as_resolved": "12%"}, "Young's modulus": {"bar": "missed, with an error in a change of 21% (23% among films), against a bar of 11% and 64% for predicting no change", "least_change_taken_as_resolved": "26%"}, "refractive index": {"bar": "missed, with an error in a change of 4.1% among films, against a bar of 3.5% and 19% for predicting no change", "least_change_taken_as_resolved": "7%"}, "dielectric constant κ": {"bar": "missed, with an error in a change of 37% (45% among films), against a bar of 15% and 90% for predicting no change", "least_change_taken_as_resolved": "57%"}, "Tauc gap": {"bar": "missed, with an error in a change of 23%, against a bar of 9% and 39% for predicting no change", "least_change_taken_as_resolved": "26%"}, "mean bond length": {"bar": "missed, with an error in a change of 2.7% among films, against a bar of 2% and 22% for predicting no change", "least_change_taken_as_resolved": "4%"}, "mean coordination number": {"bar": "missed, with an error in a change of 13% (15% among films), against a bar of 10% and 69% for predicting no change", "least_change_taken_as_resolved": "17%"}}}, "density_g_per_cm3": {"mean": 3.16, "standard_error": 0.058, "cells": 6}, "youngs_modulus_gpa": {"mean": 113.358, "standard_error": 5.982, "cells": 6}, "refractive_index": {"mean": 1.689, "standard_error": 0.009, "cells": 4}, "static_dielectric_constant": {"mean": 8.405, "standard_error": 0.139, "cells": 4}, "tauc_gap_ev": {"mean": 5.899, "standard_error": 0.114, "cells": 4}, "mean_coordination": {"mean": 4.505, "standard_error": 0.038, "cells": 6}, "mean_bond_length_angstrom": {"mean": 1.804, "standard_error": 0.004, "cells": 6}, "formation_energy_ev_per_atom": {"mean": -3.159, "standard_error": 0.008, "cells": 6}, "reuss_lower_bound_on_youngs_modulus_gpa": 98.217, "neighbours": {"Al": {"O": {"number": 4.449, "median_distance_angstrom": 1.804}}, "O": {"Al": {"number": 1.637, "median_distance_angstrom": 1.804}, "Si": {"number": 0.669, "median_distance_angstrom": 1.63}, "Zr": {"number": 0.36, "median_distance_angstrom": 2.127}}, "Si": {"O": {"number": 4.048, "median_distance_angstrom": 1.63}}, "Zr": {"O": {"number": 6.136, "median_distance_angstrom": 2.127}}}, "spectrum": {"note": "Near and below the gap it includes the defect states that so fast a quench leaves.", "photon_energy_ev": [4.9, 5.4, 5.9, 6.4, 6.9, 7.4, 7.9, 8.4, 8.9], "epsilon_2": [0.0, 0.001, 0.028, 0.156, 0.434, 0.899, 1.196, 1.388, 1.584]}, "notes_on_the_results": {"remarks": ["HSE06's highest filled and lowest empty levels at Γ, which may be a defect's, lie 6.18, 5.50, 5.58, 5.75 eV apart in the cells. It puts the six levels on each side of the gap 1.24 eV further apart, on average, than r²SCAN does.", "Tauc's line is fitted to the cells' mean r²SCAN spectrum of independent electrons, raised by that much, where α is 30,000 to 200,000 cm⁻¹. α first reaches 10,000 cm⁻¹ at 6.10 eV and 100,000 cm⁻¹ at 7.05 eV.", "The cells' own indices are 1.677, 1.671, 1.712, 1.696, and those cells' mean density is 3.236 g/cm³."]}, "run_times": ["melt and quench on the learned potential PET-MAD-S 1.6 (with VASP's single points, to correct its pressure), 6 runs (97 to 102 atoms): 6,141 to 10,035 s each on 4 vCPUs (AMD EPYC).", "r²SCAN+rVV10 relaxation in VASP, 6 runs (97 to 102 atoms): 238 to 469 s each on 16 vCPUs (AMD EPYC, Intel Xeon).", "r²SCAN response to a field in VASP, 4 runs (97 to 102 atoms): 707 to 1,367 s each on 16 vCPUs (AMD EPYC, Intel Xeon).", "r²SCAN+rVV10 force constants in VASP, 4 runs (97 to 102 atoms): 519 to 1,084 s each on 16 vCPUs (AMD EPYC).", "r²SCAN+rVV10 elastic constants in VASP, 6 runs (97 to 102 atoms): 589 to 1,252 s each on 16 vCPUs (AMD EPYC, Intel Xeon).", "HSE06 levels in VASP, 4 runs (97 to 102 atoms): 127 to 173 s each on 16 vCPUs (AMD EPYC, Intel Xeon).", "r²SCAN optical spectrum in VASP, 4 runs (97 to 102 atoms): 322 to 684 s each on 16 vCPUs (AMD EPYC, Intel Xeon)."]}